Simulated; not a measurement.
{"formula": "La2CuAuAl6", "space_group": "P4mm", "property": "optical response and colour of a metal", "method": {"name": "r²SCAN", "program": "dft", "known_error": "In our tests on 21 metals, its reflectance near 633 nm missed the measured one by 4 percentage points in the median, but by 19 to 28 in copper, TiN and AuAl₂, and in an earlier test by 38 in VN."}, "notes": ["The spectrum is that of independent particles, without local fields or spin–orbit coupling. The free electrons' damping isn't calculated, but taken as 0.1 eV. The transitions between bands are smeared by 0.1 eV, and their lifetimes, which would smooth peaks and dips, are left out.", "A reflectance is a flat surface's at normal incidence, and the colour is that of its mirror reflection in daylight. They and ε are means over polarisations. The film is free-standing and has that mean ε, and the sunlight is AM1.5G. The sphere is far smaller than the wavelength, and a value for a range is a mean over photon energy.", "r²SCAN misplaces the f levels of La, so the transitions from or to them are unreliable.", "The lowest plasmon is taken as the first energy at which ε₁ rises through zero with an ε₂ under 2, or under 5 if that zero is sharp. The strongest peak of energy loss can lie far higher. Over 8 eV ε₁ often grazes zero, so the plasmon can be many eV wide, and another zero could have counted. Its energy hasn't been tested against measurement."], "values": {"unscreened_plasma_energy_of_free_electrons_eV": 4.11, "least_unscreened_plasma_energy_over_polarisations_eV": 3.69, "polarisation_of_plasmon_and_onset": "across c", "lowest_plasmon_eV": 13.42, "interband_onset_eV": null, "reflectance_percent": {"450 nm": 55, "550 nm": 57, "633 nm": 59, "650 nm": 60}, "permittivity_at_633_nm": {"ε1": -3.5, "ε2": 25}, "interband_ε2": {"0.5 eV": 25, "0.75 eV": 54, "1 eV": 36, "1.25 eV": 33, "1.5 eV": 28, "2 eV": 24, "3 eV": 16, "5 eV": 8.3}, "plasmonic_quality_−ε1/ε2_at_633_nm": 0.14, "colour_CIELAB": {"L*": 81, "a*": 0, "b*": 2, "C*": 2}, "sunlight_absorbed_by_an_opaque_piece_percent": 40, "daylight_through_a_10_nm_film_percent": 20, "width_of_hyperbolic_range_eV": 0.0, "absorption_of_a_small_sphere_in_water_um2_per_um3": {"400 to 700 nm": 13, "700 to 1350 nm": 4.5}, "mean_interband_ε2_from_800_to_2500_nm": 38}, "structure": {"cell": {"a": 4.328, "c": 10.797}, "sites": [["La", "1a", 0, 0, 0], ["La", "1b", 0.5, 0.5, 0.4919], ["Cu", "1a", 0, 0, 0.3568], ["Au", "1b", 0.5, 0.5, 0.8604], ["Al", "1a", 0, 0, 0.5816], ["Al", "1b", 0.5, 0.5, 0.0936], ["Al", "2c", 0.5, 0, 0.2451], ["Al", "2c", 0.5, 0, 0.7344]], "relaxed_in": "r²SCAN", "starting_structure": "a calculated one from the Materials Project"}, "ground_state": {"method": "r²SCAN", "program": "dft", "energy_above_hull_meV_per_atom": 2, "magnetic_order": "none"}, "notes_on_the_results": {"notes": ["The free electrons' plasma energy is 4.11 eV (4.3 across c and 3.7 along c). The plasmon is given for light polarised across c, where the crystal conducts best. That polarisation's ε₁ first rises through zero at 0.53 eV, but with an ε₂ of 37 that is too damped to count as a plasmon. The lowest zero that is sharp, or has little loss, is the plasmon at 13.42 eV.", "Up to 8 eV, the mean ε₂ of the transitions between bands has a local peak of 57 at 0.7 eV. For light polarised across c, the ε₂ of the transitions between bands is already over 1 at 0.3 eV, the lowest energy that is looked at, so no onset is given. A clear window, in which it stays under 1 just above the plasmon, is looked for only where the plasmon lies under 5 eV.", "At 633 nm, depending on the polarisation, it reflects 63% across c and 53% along c, a contrast of 10 points.", "The absorption of a small sphere of it in water has no strong, clear peak between 0.5 and 5 eV, but rises to 62 μm² per μm³ by 5 eV. The sphere's plasmon needs ε₁ near −3.5 and a small ε₂.", "From 0.88 eV to 1.78 eV, ε₁ is negative for one polarisation and positive for another, and that is the widest of several such stretches. But to count as hyperbolic it has to be larger in size than ε₂ in both, and no such range is 0.05 eV wide. Within that stretch it comes nearest at 1.10 eV, where ε is 7.4 + 39i across c and −6.8 + 38i along c."]}, "run_times": {"this_property": ["r²SCAN single point with independent-particle optics (10 atoms, 294 k-points, 83 empty bands, k·p interpolation between the k-points): 28 min on 4 vCPUs (AMD EPYC)."]}}